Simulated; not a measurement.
{"formula": "Cu2Au3Zn", "space_group": "Cmmm", "property": "plasma frequency and Fermi velocity", "method": {"name": "r²SCAN", "program": "The DFT code and BoltzTraP2 26.3.1", "known_error": "In our tests on 28 metals, its plasma frequencies missed the measured ones by 13% in the median and were mostly too high, most of all in the magnets Fe and FeSn, at 1.7 and 2.6 times the measured."}, "notes": ["BoltzTraP2 interpolated the bands from 3678 irreducible k-points. The sums over the Fermi surface are at 300 K, without spin–orbit coupling. The plasma frequency is Drude's, unscreened. All electrons are taken to have one mean free path λ, which isn't calculated. Correlations that make electrons heavier are left out."], "values": {"plasma_frequency_eV": 8.37, "rms_fermi_velocity_1e5_m_per_s": 12.0, "resistivity_times_mean_free_path_1e-16_ohm_m2": 8.61, "lowest_plasma_frequency_eV": 8.32, "highest_plasma_frequency_eV": 8.43, "resistivity_times_mean_free_path_along_best_axis_1e-16_ohm_m2": 8.35, "resistivity_times_mean_free_path_along_worst_axis_1e-16_ohm_m2": 8.81}, "structure": {"cell": {"a": 4.256, "b": 12.784, "c": 6.55}, "sites": [["Cu", "2a", 0, 0, 0], ["Cu", "2d", 0, 0, 0.5], ["Cu", "4i", 0, 0.3321, 0], ["Au", "4l", 0, 0.5, 0.2432], ["Au", "8n", 0, 0.1666, 0.2485], ["Zn", "4j", 0, 0.3375, 0.5]], "relaxed_in": "r²SCAN", "starting_structure": "a calculated one from the Alexandria database"}, "ground_state": {"method": "r²SCAN", "program": "dft", "energy_above_hull_meV_per_atom": 4, "magnetic_order": "none"}, "notes_on_the_results": {"notes": ["The plasma frequency is 8.43 eV along a, 8.35 along b and 8.32 along c, with a root mean square of 8.37. On their own k-mesh, these sums have 0.28 states per eV and atom at the Fermi level.", "The resistivity times λ is 8.35 × 10⁻¹⁶ Ω m² along a, 8.68 along b and 8.81 along c, with a harmonic mean of 8.61."]}, "run_times": {"this_property": ["r²SCAN single point with band energies, 14 runs (12 atoms, 240 k-points): from 15 s (bands at 88 k-points) to 34 s (bands at 736 k-points) on 16 vCPUs (AMD EPYC), summing to 6.2 min.", "BoltzTraP2, band interpolation and Boltzmann transport, 4 runs (12 atoms, 7 bands): from 13 s (88 irreducible k-points) to 20 s (1,367 irreducible k-points) on 4 vCPUs (AMD EPYC), summing to 66 s.", "BoltzTraP2, band interpolation and Boltzmann transport (12 atoms, 7 bands, 3,678 irreducible k-points): 42 s on 32 vCPUs (AMD EPYC).", "Together these used 2.1 vCPU-hours."]}}